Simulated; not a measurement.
{"formula": "NdGaO3", "space_group": "Pnma", "property": "electric field gradients and quadrupole couplings", "method": {"name": "r²SCAN", "program": "our DFT code", "known_error": "In our tests on 74 crystals, 83 quadrupole couplings of various elements lay typically 10% from the measured ones, and within 25% four times in five, though small ones can be far off."}, "notes": ["The gradients are for atoms at rest. Vzz is the tensor's principal value of largest size. A coupling is the size of eQVzz/h, for the isotope's tabulated quadrupole moment Q (Stone, IAEA, INDC(NDS)-0833, 2021). A site's number counts its element's sites in the structure's order.", "Any hyperfine field from the 4f moments of Nd is left out.", "The remaining notes are on the crystal's structure and ground state.", "Nd is calculated as trivalent, with its 4f electrons held in the core, so their moment and levels are left out. Its PAW file is pslibrary's, regenerated with an added f projector that was set by agreement with VASP.", "The gap in r²SCAN is usually too narrow, but the 4f levels that are left out, above all Pr's and Tb's, can really lie inside a wide gap, and make the real one narrower still."], "caution": "Some of these results are doubtful; see the notes after them.", "structure": {"cell": {"a": 5.516, "b": 7.721, "c": 5.433}, "sites": [["Nd", "4c", 0.0445, 0.25, 0.4893], ["Ga", "4a", 0, 0, 0], ["O", "4c", 0.4823, 0.25, 0.5802], ["O", "8d", 0.2117, 0.543, 0.7126]], "relaxed_in": "r²SCAN", "starting_structure": "a measured one from the Crystallography Open Database"}, "values": {"sites": {"Nd": {"Vzz_1e21_V_per_m2": null}, "Ga": {"Vzz_1e21_V_per_m2": 0.73, "asymmetry": 0.97, "isotope": "69Ga", "quadrupole_coupling_size_MHz": 3.02, "highest_NQR_line_MHz": 1.73}, "O1": {"Vzz_1e21_V_per_m2": 5.72, "asymmetry": 0.17, "isotope": "17O", "quadrupole_coupling_size_MHz": 3.54, "highest_NQR_line_MHz": 1.06}, "O2": {"Vzz_1e21_V_per_m2": 5.53, "asymmetry": 0.32, "isotope": "17O", "quadrupole_coupling_size_MHz": 3.42, "highest_NQR_line_MHz": 1.01}}}, "ground_state": {"method": "r²SCAN", "program": "our DFT code", "energy_above_hull_meV_per_atom": 0, "magnetic_order_without_4f_moments": "none"}, "notes_on_the_results": {"notes": ["In 10²¹ V/m², Vzz comes out as −11.8 (asymmetry 0.30) at Nd. That isn't given as a value, since the 4f electrons are frozen as a round shell, which leaves out their own gradient.", "By Löwdin's projections, Ga's p orbital along the axis of Vzz holds 0.47 electrons, and the two across it 0.47 each on average. These counts move charge from anions to cations, so they compare only between sites with like neighbours, and to about 0.03 electron. In our tests an imbalance of under 0.2 electron followed the gradient poorly.", "Where the asymmetry is near 1, Vzz's sign and axis say little.", "The remaining notes are on the crystal's structure and ground state.", "Learned potentials relaxed some other structures of this formula and put them higher, and DFT didn't calculate them, so one may still be lower."]}, "run_times": {"this_property": ["Our DFT code, r²SCAN single point with electric field gradients (20 atoms, 180 k-points): 18 s on 4 vCPUs (AMD EPYC).", "Our DFT code, r²SCAN single point (20 atoms, 180 k-points): 22 s on 4 vCPUs (AMD EPYC).", "Together these used 2.7 vCPU-minutes."]}}